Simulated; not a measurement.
{"formula": "Bi3ScO7", "space_group": "C222_1", "property": "Seebeck coefficient against doping and temperature", "of": {"carriers": "electrons"}, "method": {"name": "Boltzmann equation at a constant relaxation time, on r²SCAN's bands with spin–orbit coupling", "program": "The DFT code and BoltzTraP2 26.3.1", "known_error": "In our tests on six undoped semimetals at 300 K, it had the wrong sign in four, and missed the measured coefficients by 9 to 177 μV/K. In later tests with the DFT code on ScAs and WSi₂, whose bands overlap by over 1 eV, it had the right signs, and missed their small coefficients by up to 7 μV/K. In our tests on 18 doped crystals with gaps under 1 eV in r²SCAN, it missed 76 measured coefficients by 24 μV/K in the median, and nine in ten by under 100."}, "notes": ["BoltzTraP2 interpolated the bands from 499 k-points that symmetry leaves distinct, and misses further points near the edges by about 1 meV.", "Each mass is that of one parabolic band with as many electrons and the same conductivity or Seebeck coefficient. Those are of the electrons alone, and count the undoped crystal's own among them.", "The values without an axis are for grains of all orientations side by side.", "While one sign of carrier conducts, the coefficient depends on how the relaxation time changes with energy, and not on its length. The second set of values has scattering in proportion to the density of states, which in doped crystals missed measurements by more, nearly always falling short, and sometimes had the wrong sign. Among undoped semimetals it had the measured sign in CoSi, NbP, NbAs, TaAs and ScAs, but on r²SCAN's bands not in Fe₂VAl.", "Doping only moves the Fermi level in the static crystal's bands, which is crude at 10²¹ per cm³. Phonon drag and polarons are left out, and whether the crystal can be so doped or so heated isn't calculated."], "caution": "Some of these results are doubtful; see the notes after them.", "values": {"net_doping_per_cm3": [1e+18, 1e+19, 1e+20, 1e+21], "seebeck_coefficient_microvolt_per_K": {"300 K": [-71, -74, -92, -37], "600 K": [-41, -43, -63, -67], "900 K": [-18, -19, -28, -62]}, "seebeck_coefficient_with_scattering_by_density_of_states_microvolt_per_K": {"300 K": [-31, -32, -34, 2], "600 K": [-25, -25, -25, 2], "900 K": [-17, -17, -17, -2]}, "seebeck_coefficient_by_axis_microvolt_per_K": {"a": {"300 K": [-109, -110, -109, -38], "600 K": [-87, -88, -99, -66], "900 K": [-62, -62, -68, -69]}, "b": {"300 K": [5, 0, -41, -21], "600 K": [34, 32, 12, -57], "900 K": [30, 29, 21, -43]}, "c": {"300 K": [48, 41, -30, -54], "600 K": [98, 94, 60, -100], "900 K": [115, 114, 100, -37]}}, "conductivity_over_relaxation_time_1e18_per_ohm_m_s": {"300 K": [5.6, 5.8, 7.9, 27], "600 K": [10, 10, 11, 22], "900 K": [15, 15, 15, 20]}, "conductivity_over_relaxation_time_by_axis_1e18_per_ohm_m_s": {"a": {"300 K": [12, 12, 18, 66], "600 K": [20, 20, 23, 53], "900 K": [29, 29, 30, 44]}, "b": {"300 K": [3.8, 3.8, 4.2, 8.9], "600 K": [6.2, 6.2, 6.1, 8.4], "900 K": [8.4, 8.4, 8.3, 9.0]}, "c": {"300 K": [1.4, 1.4, 1.4, 5.1], "600 K": [3.4, 3.4, 3.2, 5.0], "900 K": [6.4, 6.4, 6.2, 6.1]}}, "undoped_seebeck_coefficient_microvolt_per_K": {"300 K": -70, "600 K": -40, "900 K": -18}, "undoped_seebeck_coefficient_with_scattering_by_density_of_states_microvolt_per_K": {"300 K": -30, "600 K": -25, "900 K": -17}, "undoped_seebeck_coefficient_by_axis_microvolt_per_K": {"a": {"300 K": -109, "600 K": -86, "900 K": -62}, "b": {"300 K": 6, "600 K": 34, "900 K": 30}, "c": {"300 K": 49, "600 K": 98, "900 K": 115}}, "undoped_conductivity_over_relaxation_time_1e18_per_ohm_m_s": {"300 K": 5.6, "600 K": 10, "900 K": 15}, "undoped_conductivity_over_relaxation_time_by_axis_1e18_per_ohm_m_s": {"a": {"300 K": 12, "600 K": 20, "900 K": 29}, "b": {"300 K": 3.8, "600 K": 6.2, "900 K": 8.4}, "c": {"300 K": 1.4, "600 K": 3.4, "900 K": 6.4}}, "undoped_carriers_of_each_sign_per_cm3": {"300 K": 6.5e+19, "600 K": 1.8e+20, "900 K": 4.1e+20}, "fermi_level_above_the_conduction_band_bottom_eV": {"300 K": [0.03, 0.03, 0.06, 0.18], "600 K": [0.03, 0.03, 0.04, 0.15], "900 K": [0.03, 0.03, 0.04, 0.13]}, "conductivity_mass_in_electron_masses": {"300 K": [0.47, 0.48, 0.53, 1.1], "600 K": [0.82, 0.83, 0.86, 1.3], "900 K": [1.3, 1.4, 1.4, 1.8]}, "seebeck_mass_in_electron_masses": {"300 K": [1.2, 1.2, 1.3, 1.2], "600 K": [1.4, 1.4, 1.4, 1.3], "900 K": [1.4, 1.4, 1.4, 1.3]}, "highest_power_factor_over_relaxation_time_1e10_W_per_m_K2_s": {"300 K": 9.0, "600 K": 12, "900 K": 7.6}, "doping_at_that_power_factor_per_cm3": {"300 K": 3e+20, "600 K": 6e+20, "900 K": 1e+21}, "seebeck_coefficient_at_that_power_factor_microvolt_per_K": {"300 K": -82, "600 K": -82, "900 K": -62}, "overlap_of_these_bands_eV": 0.07}, "structure": {"cell": {"a": 7.759, "b": 10.566, "c": 7.603}, "sites": [["Bi", "4a", 0.0443, 0, 0], ["Bi", "8c", 0.231, 0.2663, 0.7655], ["Sc", "4a", 0.5089, 0, 0], ["O", "4b", 0, 0.148, 0.25], ["O", "4b", 0, 0.5857, 0.25], ["O", "4b", 0, 0.8496, 0.25], ["O", "8c", 0.1937, 0.3584, 0.0417], ["O", "8c", 0.2146, 0.386, 0.445]], "relaxed_in": "r²SCAN", "starting_structure": "a calculated one from the Alexandria database"}, "ground_state": {"method": "r²SCAN", "program": "dft", "energy_above_hull_meV_per_atom": 91, "magnetic_order": "none"}, "notes_on_the_results": {"notes": ["The undoped crystal's own electrons and holes change the coefficient by 10 μV/K or more up to 10²⁰ per cm³ at 300 K, up to 10²¹ at 600 K and up to 10²¹ at 900 K, and the second set's often at heavier doping and lower temperature too. Those values hang on the overlap, and on giving electrons and holes the same relaxation time. r²SCAN can close a real gap. HSE06 gives these bands a gap of 0.12 eV.", "The bands have an overlap of 0.07 eV, against an overlap of 0.09 eV without spin–orbit coupling. A narrow gap or an overlap can change much with the method, and these results with it.", "Within 0.3 eV of their bottom, the conduction bands have minima at the zone-boundary point k = (0.5, 0.5, 0) (2 valleys), at a point near k = (0.57, 0.13, 0.5) (2 valleys, in one spin–orbit branch, 0.23 eV higher), at a point near k = (0.57, 0, 0.5) (2 valleys, in one spin–orbit branch, 0.23 eV higher), at a point near k = (0, 0.63, 0) (2 valleys, 0.26 eV higher) and further off at other points. Here k is in the reciprocal axes of the conventional cell. Valleys with a barrier of under 15 meV between them count as one. Where the coupling parts the spins, a valley that is named for a point may lie beside it.", "If the real crystal has a gap, even HSE06 may leave it too narrow or closed, since the structure was relaxed without one, which can move the bonds that set it.", "The undoped values hang on the overlap, and the coefficient above all on the assumption that electrons and holes have the same relaxation time.", "The highest power factor is sought among the dopings of 10¹⁷ to 10²¹ per cm³ that give the coefficient the carriers' own sign, and leave the Fermi level within 0.5 eV of the overlap. At 900 K it is still rising at one of those limits. At 300, 600 and 900 K its coefficient is under 100 μV/K in size, so the carriers' own conduction of heat would leave a poor thermoelectric.", "The remaining notes are on the crystal's structure and ground state.", "The ground state's bands, in r²SCAN, touch or overlap only slightly, and that functional can close a real gap."]}, "run_times": {"this_property": ["r²SCAN+SOC single point with band energies, 5 runs (22 atoms, 192 k-points): from 77 s (bands at 32 k-points) to 2.7 min (bands at 135 k-points) on 16 vCPUs (AMD EPYC), summing to 10 min.", "BoltzTraP2, band interpolation and Boltzmann transport (22 atoms, 10 bands, 499 irreducible k-points): 12 s on 4 vCPUs (AMD EPYC).", "BoltzTraP2, band interpolation and search for valleys (22 atoms, 10 bands, 499 irreducible k-points): 11 s on 4 vCPUs (AMD EPYC).", "Together these used 2.8 vCPU-hours."]}}